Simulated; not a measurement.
{"formula": "Ba2SeS", "space_group": "R3m", "property": "spin–orbit splittings at the band edges", "method": {"name": "r²SCAN with spin–orbit coupling", "program": "dft", "known_error": "In our tests on 11 semiconductors with no atom heavier than tellurium, r²SCAN's split-off energies were typically 5% under the measured ones (in Carrier and Wei, arXiv:cond-mat/0403409), while its gaps are usually too narrow, and its spin splittings have had only one test against measurement (Sakano et al., arXiv:1205.3005)."}, "notes": ["The bands, and so the gap, were made self-consistent with spin–orbit coupling, with no atom moved.", "Coordinates of k are in the reciprocal axes of the conventional cell.", "The remaining notes are on the crystal's structure and ground state.", "The gap in r²SCAN+rVV10 is typically 20 to 30% too narrow, by our tests."], "caution": "The crystal's structure or ground state is in some doubt; see the notes after the results.", "structure": {"cell": {"a": 4.488, "c": 23.534}, "sites": [["Ba", "3a", 0, 0, 0], ["Ba", "3a", 0, 0, 0.1736], ["Se", "3a", 0, 0, 0.4193], ["S", "3a", 0, 0, 0.5877]], "relaxed_in": "r²SCAN+rVV10", "starting_structure": "a calculated one from the Alexandria database"}, "values": {"r²SCAN_gap_without_the_coupling_eV": 2.47, "r²SCAN_gap_with_the_coupling_eV": 2.42, "valence_top_at": "near k = (0.01, 0.01, 0)", "conduction_bottom_at": "zone-boundary point k = (0, 0.5, 1)", "valence_split_off_energy_eV": 0.31, "valence_spin_splitting_meV": 9, "valence_spin_splitting_coefficient_α_eV_Å": 0.16, "conduction_spin_splitting_meV": 0, "conduction_spin_splitting_coefficient_α_eV_Å": "under 0.05"}, "ground_state": {"method": "r²SCAN+rVV10", "program": "dft", "energy_above_hull_meV_per_atom": 79, "magnetic_order": "none"}, "notes_on_the_results": {"notes": ["Without the coupling, the valence edge at Γ has three levels within 223 meV. With it, the second pair of levels there lies 171 meV lower than the first, and the third 438 meV lower. That fits one threefold level which the crystal field has split, with a split-off energy of 313 meV, though the levels' orbitals weren't examined.", "Without the coupling, the conduction edge isn't a threefold level that lies clear of the other bands, so it gets no split-off energy.", "Spins at the valence edge: the band's two branches lie 8.9 meV apart. The edge lies 0.029 Å⁻¹ from Γ, where time reversal makes them meet, and 1.8 meV higher than the band there. Near Γ they part by 2αk, with a linear coefficient α of 0.16 eV Å across [0 0 1] and next to nothing along it. The spins circle round the point at right angles to k, in Rashba's pattern. Their component along any one axis makes up at most 50% of their squared length, with each direction of k weighted by its splitting squared. Rashba's pattern makes up 100% of the spins' squared length, with the same weights.", "Spins at the conduction edge: the band's two branches lie within 1 meV of each other. Near the zone-boundary point k = (0, 0.5, 1) they have no splitting that is linear in k, or one with a coefficient under 0.05 eV Å. The fit gives about 0.031, which is too small to be resolved here.", "The remaining notes are on the crystal's structure and ground state.", "Another structure of this formula, one from Alexandria in space group R-3m, lies 74 meV per atom below the crystal."]}, "run_times": {"this_property": ["r²SCAN single point, 2 runs (4 atoms): 6 s (64 k-points) and 10 s (338 k-points) on 4 vCPUs (Intel Xeon).", "r²SCAN single point with band energies, 2 runs (4 atoms, 64 k-points): 7 s (bands at 8 k-points) and 11 s (bands at 51 k-points) on 4 vCPUs (Intel Xeon).", "r²SCAN+SOC single point with band energies (4 atoms, 64 k-points, with a search for the band edges over many further k-points): 8 s on 16 vCPUs (AMD EPYC).", "Together these used 4.4 vCPU-minutes."]}}